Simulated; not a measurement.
{"formula": "Ba2AuSnSe5", "space_group": "Cmc2_1", "property": "orbital make-up of the electronic states", "method": {"name": "r²SCAN+rVV10, with Löwdin's projections of the states", "program": "our DFT code", "known_error": "In our tests on 61 crystals, our DFT code and VASP agreed within 0.05 eV on a centre and 1 point on a share nine times in ten, but another choice of orbitals often changes a share by 10 to 60% of itself, and typically moves a centre by 0.1 eV, or by 0.3 for an early metal's d and 0.7 for a metal's p."}, "notes": ["Our DFT code projects the states on free atoms' orbitals, made orthogonal by Löwdin's method, and our own script averages over energy, so counts and shares are approximate.", "A shell's centre is the mean energy of the middle 80% of its filled states, over all its element's atoms, and its marks are the means around their 10% and 90% points. Its count includes its share of the bonds, so a formally empty shell has one too.", "Energies are from the Fermi level, and states are counted down to −12 eV, or −17 for Ba 5p, Sn 5s, Sn 5p and Se 4p. A shell may have gaps between its marks, so its centre is a mean and needn't be a level. Weight in a distant band can pull a mark far out, and the centre too.", "Densities of states are of both spins, and are converged to about 5%, except beside narrow peaks and in dips. Those at the Fermi level are averaged over about 0.1 eV, so beside a steep edge they take in its tail.", "The rest of the states lies in shells that aren't named, such as most elements' outer s, or in no orbital, as between the atoms. Most metals' empty p shells aren't projected on, so their neighbours' counts and shares take in part of that weight.", "The empty d shell of Ba is projected on for the shares, and not for the counts.", "The d shell of Ba is wide enough to take in part of the neighbours' states, so its weight at the Fermi level can be too high.", "These states are calculated without spin–orbit coupling, which would split Au 5d, Ba 5p, Se 4p and Sn 5p."], "structure": {"cell": {"a": 4.103, "b": 19.669, "c": 12.68}, "sites": [["Ba", "4a", 0, 0.1204, 0], ["Ba", "4a", 0, 0.1228, 0.3962], ["Au", "4a", 0, 0.4557, 0.1155], ["Sn", "4a", 0, 0.2179, 0.698], ["Se", "4a", 0, 0.0782, 0.7184], ["Se", "4a", 0, 0.286, 0.0505], ["Se", "4a", 0, 0.2883, 0.3442], ["Se", "4a", 0, 0.3521, 0.6981], ["Se", "4a", 0, 0.4984, 0.4354]], "relaxed_in": "r²SCAN+rVV10", "starting_structure": "a calculated one from the Alexandria database"}, "values": {"filled_shells": {"Ba 5p": {"electrons_per_atom": 6.0, "centre_eV": -12.47, "lower_mark_eV": -13.3, "upper_mark_eV": -11.5}, "Au 5d": {"electrons_per_atom": 9.5, "centre_eV": -3.82, "lower_mark_eV": -5.1, "upper_mark_eV": -1.7}, "Sn 5s": {"electrons_per_atom": 1.3, "centre_eV": -7.62, "lower_mark_eV": -13.1, "upper_mark_eV": -5.4}, "Sn 5p": {"electrons_per_atom": 2.0, "centre_eV": null, "lower_mark_eV": null, "upper_mark_eV": -2.2}, "Se 4p": {"electrons_per_atom": 4.9, "centre_eV": -2.08, "lower_mark_eV": -4.9, "upper_mark_eV": -0.7}}, "states_at_the_fermi_level_per_eV_per_atom": 0.22, "mean_states_per_eV_per_atom_in_ranges_from_the_fermi_level": {"−1.5 to 0 eV": 0.89, "−0.3 to 0 eV": 0.29, "0 to 0.3 eV": 0.17, "0 to 1.5 eV": 0.2}, "shares_at_the_fermi_level_percent": {"Se 4p": 74, "Au 5d": 16, "Ba 5d": 4, "Sn 5s": 1, "the rest": 5}, "states_at_the_fermi_level_per_eV_per_atom_of_its_element": {"Ba 5d": 0.04, "Au 5d": 0.3, "Sn 5s": 0.013, "Sn 5p": 0.007, "Se 4p": 0.29}}, "ground_state": {"method": "r²SCAN+rVV10", "program": "our DFT code", "energy_above_hull_meV_per_atom": 94, "magnetic_order": "none"}, "notes_on_the_results": {"notes": ["Part of Sn 5p lies far down, among the s bands, which pull its lower mark down to −13.0 eV, and can pull its centre too, which comes out at −5.29 eV, so neither is given as a value.", "Within 1.5 eV of the Fermi level the density of states, per eV and atom and averaged over about 0.1 eV, is highest (1.48) at −1.30 eV. It stays above half of that from −1.88 to −0.58 eV. Within 1.5 eV of the Fermi level it is lowest (0.083) at +0.70 eV."]}, "run_times": {"this_property": ["Our DFT code, r²SCAN+rVV10 single point with density of states, 2 runs (18 atoms, 243 k-points, 1,536-point k-mesh for the density of states): 6.1 to 8.4 min each on 16 vCPUs.", "Of these, the runs added for the analysis of the shells used 2.2 vCPU-hours.", "Of these, the runs added for the analysis of the Fermi level used 98 vCPU-minutes."]}}